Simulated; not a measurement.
{"formula": "V3Cr2Rh", "space_group": "P4/mmm", "property": "orbital make-up of the electronic states", "method": {"name": "r²SCAN, with Löwdin's projections of the states", "program": "our DFT code", "known_error": "In our tests on 61 crystals, our DFT code and VASP agreed within 0.05 eV on a centre and 1 point on a share nine times in ten, but another choice of orbitals often changes a share by 10 to 60% of itself, and typically moves a centre by 0.1 eV, or by 0.3 for an early metal's d and 0.7 for a metal's p."}, "notes": ["Our DFT code projects the states on free atoms' orbitals, made orthogonal by Löwdin's method, and our own script averages over energy, so counts and shares are approximate.", "A shell's centre is the mean energy of the middle 80% of its filled states, over all its element's atoms, and its marks are the means around their 10% and 90% points. Its count includes its share of the bonds, so a formally empty shell has one too.", "Energies are from the Fermi level, and states are counted down to −12 eV, or −17 for V 3d and Cr 3d. A shell may have gaps between its marks, so its centre is a mean and needn't be a level. Weight in a distant band can pull a mark far out, and the centre too.", "Densities of states are of both spins, and are converged to about 5%, except beside narrow peaks and in dips. Those at the Fermi level are averaged over about 0.1 eV, so beside a steep edge they take in its tail.", "The rest of the states lies in shells that aren't named, such as most elements' outer s, or in no orbital, as between the atoms. Most metals' empty p shells aren't projected on, so their neighbours' counts and shares take in part of that weight.", "The remaining notes are on the crystal's structure and ground state.", "r²SCAN puts the magnetic metals Cr, Fe and Co too low in energy beside many of their compounds, so one that has been made can seem unstable, most of all where that element is among its competing phases.", "r²SCAN can give a metal moments that are too large, or that the real one lacks, and can choose the wrong order."], "values": {"filled_shells": {"V 3d": {"electrons_per_atom": 3.9, "centre_eV": -1.98, "lower_mark_eV": -4.1, "upper_mark_eV": -0.5}, "Cr 3d": {"electrons_per_atom": 5.2, "centre_eV": -1.89, "lower_mark_eV": -3.4, "upper_mark_eV": -0.8}, "Rh 4d": {"electrons_per_atom": 8.3, "centre_eV": -3.69, "lower_mark_eV": -5.1, "upper_mark_eV": -1.7}}, "states_at_the_fermi_level_per_eV_per_atom": 0.84, "mean_states_per_eV_per_atom_in_ranges_from_the_fermi_level": {"−1.5 to 0 eV": 1.17, "−0.3 to 0 eV": 0.67, "0 to 0.3 eV": 0.66, "0 to 1.5 eV": 0.96}, "shares_at_the_fermi_level_percent": {"V 3d": 66, "Cr 3d": 13, "Rh 4d": 13, "the rest": 9}, "states_at_the_fermi_level_per_eV_per_atom_of_its_element": {"V 3d": 1.1, "Cr 3d": 0.33, "Rh 4d": 0.63}}, "structure": {"cell": {"a": 2.95, "c": 8.962}, "sites": [["V", "1a", 0, 0, 0], ["V", "2g", 0, 0, 0.3225], ["Cr", "2h", 0.5, 0.5, 0.1652], ["Rh", "1d", 0.5, 0.5, 0.5]], "relaxed_in": "r²SCAN", "starting_structure": "a calculated one from the Alexandria database"}, "ground_state": {"method": "r²SCAN", "program": "our DFT code", "energy_above_hull_meV_per_atom": 71, "magnetic_order": "ferrimagnetic"}, "notes_on_the_results": {"notes": ["Within 1.5 eV of the Fermi level the density of states, per eV and atom and averaged over about 0.1 eV, is highest (1.77) at −1.30 eV. Within 1.5 eV of the Fermi level it is lowest (0.57) at +0.20 eV."]}, "run_times": {"this_property": ["Our DFT code, r²SCAN single point with density of states (6 atoms, 576 k-points, 3,872-point k-mesh for the density of states, spin-polarised): 32 s on 16 vCPUs (AMD EPYC)."]}}